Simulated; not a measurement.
{"formula": "Sr2Au6Si", "space_group": "Fm-3m", "property": "relaxed structure and formation energy", "method": {"name": "r²SCAN", "program": "our DFT code", "known_error": "On alloys and other crystals with few anions or none in our tests, it missed measured formation enthalpies by 0.05 eV per atom and volumes by 1.5% on average. Its competing phases and elements may have used any of our builds. Put on one zero, their energies agreed within 0.13 meV per atom in nine of ten, but about one magnetic run in fifty ended in another state."}, "notes": ["A learned potential took the relaxation's first steps, and DFT finished it. No distortion of lower symmetry was looked for, except any that an order of spins or orbitals brings, so the crystal may be unstable against one.", "The values with spin–orbit coupling rest on a further run, with no atom moved. All the others leave it out. In our tests on six compounds, our DFT code and VASP differed by 0.01 eV per atom on average in the coupling's effect on the formation energy.", "The hull is built from a list of measured and predicted phases of these elements, in the same method. Most of those were relaxed by a learned potential and then loosely by DFT, which in a few left the potential's cell as it was.", "In our tests the cohesive energies of 22 transition metals missed by 0.4 eV per atom on average, and a compound carries its elements' errors in proportion.", "The states at the Fermi level are averaged over about 0.1 eV.", "The formation energy is relative to fcc Sr (ferromagnetic in r²SCAN, unlike the real metal; the moments lower that metal by about 8 meV per Sr atom), fcc Au and diamond Si.", "Our list of phases has no other structure of this formula, so none was compared."], "values": {"formation_energy_eV_per_atom": -0.554, "energy_above_hull_meV_per_atom": 67, "cohesive_energy_eV_per_atom": 3.75, "band_gap_eV": 0.0, "states_at_fermi_level_per_eV_per_atom": 0.33, "unenhanced_sommerfeld_coefficient_mJ_per_K2_per_mol_of_atoms": 0.79, "density_g_per_cm3": 11.8, "volume_Å3_per_atom": 21.66, "magnetic_order": "none", "formation_energy_with_spin_orbit_eV_per_atom": -0.543, "band_gap_with_spin_orbit_eV": 0.0, "states_at_fermi_level_with_spin_orbit_per_eV_per_atom": 0.35, "dimensions_of_bonding": 3, "is_polar": false, "nearest_neighbours_Å": {"Au–Si": 2.51, "Sr–Au": 3.26}, "neighbours": {"Sr": "12 Au at 3.26 Å [cuboctahedron]", "Au": "1 Si at 2.51 Å, 4 Au at 2.96 Å and 4 Sr at 3.26 Å", "Si": "6 Au at 2.51 Å [octahedron]"}, "shortest_distances_of_other_pairs_Å": {"Sr–Si": 3.99}, "lowest_mixture_of_other_formulas": [{"formula": "SrAu3Si", "space_group": "P4/nmm", "share_of_atoms": 0.556, "formation_energy_eV_per_atom": -0.606, "structure_is_by_analogy": true}, {"formula": "SrAu5", "space_group": "P6/mmm", "share_of_atoms": 0.222, "formation_energy_eV_per_atom": -0.482, "structure_is_from": "the Materials Project"}, {"formula": "SrAu2", "space_group": "Imma", "share_of_atoms": 0.222, "formation_energy_eV_per_atom": -0.793, "structure_is_from": "the Materials Project"}], "energy_above_that_mixture_meV_per_atom": 67}, "structure": {"cell": {"a": 9.204}, "sites": [["Sr", "8c", 0.25, 0.25, 0.25], ["Au", "24e", 0.2725, 0, 0], ["Si", "4a", 0, 0, 0]], "relaxed_in": "r²SCAN", "before_relaxation": {"source": "a calculated one from the Alexandria database", "space_group": "Fm-3m", "cell": {"a": 9.292}, "sites": [["Sr", "8c", 0.25, 0.25, 0.25], ["Au", "24e", 0.272, 0, 0], ["Si", "4a", 0, 0, 0]]}}, "notes_on_the_results": {"notes": ["No lower state came from starting with parallel spins."]}, "run_times": {"relaxation_and_ground_state": ["The learned potential PET-MAD, first guess at the structure, which DFT may not use (9 atoms): 11 s on 4 vCPUs (AMD EPYC).", "Our DFT code, r²SCAN single point, 5 runs (9 atoms): from 7 s (6×6×6 k-mesh, light settings) to 11 s (8×8×8 k-mesh) on 4 vCPUs (AMD EPYC), summing to 45 s.", "Our DFT code, r²SCAN relaxation (9 atoms, 6×6×6 k-mesh, 5 steps): 13 s on 4 vCPUs (AMD EPYC).", "Our DFT code, r²SCAN single point with band energies (9 atoms, 6×6×6 k-mesh, bands at 51 k-points): 15 s on 4 vCPUs (AMD EPYC).", "Our DFT code, r²SCAN single point with density of states (9 atoms, 5×5×5 k-mesh, 10×10×10 k-mesh for the density of states): 11 s on 4 vCPUs (AMD EPYC).", "Our DFT code, r²SCAN+SOC single point with density of states (9 atoms, 5×5×5 k-mesh, 10×10×10 k-mesh for the density of states): 16 s on 16 vCPUs (AMD EPYC).", "Together these used 11 vCPU-minutes."]}}